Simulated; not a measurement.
{"formula": "Be", "space_group": "P6_3/mmc", "property": "the elastic constants, and the bulk, shear and Young's moduli", "method": {"name": "small strains, starting from the crystal as relaxed in rVV10", "program": "VASP 6.6.1", "run_in": "rVV10", "as_run": ["VASP strained the relaxed crystal, in rVV10."], "in_general": "The cell is strained slightly along each independent direction, its atoms are relaxed, and the elastic constants are read from the stresses, in the ground state's own method and magnetic order. The moduli are Hill's means for a dense polycrystal at 0 K. They say how a perfect crystal gives at first, and nothing of when it yields or breaks. Our DFT code, VASP or ABINIT gives the forces and stresses, and our own scripts fit the constants to them. Outside our DFT code they also relax the atoms, and they correct VASP's stress for its cutoff."}, "notes": ["VASP strained the relaxed crystal, in rVV10."], "structure": {"cell": {"a": 2.252, "c": 3.554}, "sites": [["Be", "2c", "1/3", "2/3", 0.25]], "relaxed_in": "rVV10", "starting_structure": "a measured one from the Crystallography Open Database"}, "values": {"bulk_modulus_in_GPa": 126, "shear_modulus_in_GPa": 161, "Young's_modulus_in_GPa": 339}, "notes_on_the_results": {"notes": ["Elastic constants in GPa (atoms relaxed under strains of about 2%, x along a and y in the plane of a and b): C₁₁ = 320, C₁₂ = 29.5, C₁₃ = 10.3, C₃₃ = 398, C₄₄ = 167.", "A polycrystal, by Hill's mean: bulk modulus 126 GPa, shear modulus 161 GPa, Young's modulus 339 GPa, Poisson's ratio 0.05."]}, "run_times": {"this_calculation": ["The learned potential PET-OMat, finite-difference Hessian to precondition DFT's relaxation, 4 runs (2 atoms): 1 to 10 s each on 4 vCPUs (Intel Xeon), summing to 21 s.", "VASP, rVV10 relaxation in a fixed cell for the elastic constants, 4 runs (2 atoms, 29,808 k-points): from 28 s (1 step) to 6.0 min (3 steps) on 16 vCPUs, summing to 12 min.", "Together these used 3.2 vCPU-hours."]}}